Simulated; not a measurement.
{"formula": "Hg2Ni2OF6", "space_group": "Fd-3m", "property": "magnetic ordering temperature, exchange couplings and magnons", "method": {"name": "r²SCAN+U (U = 2.4 eV on Ni) fit to collinear orders' energies, with a classical Monte Carlo", "program": "The DFT code and UppASD 6.0.2", "known_error": "On oxides and fluorides with a U it was mostly too low, and came within a quarter of the measured ordering temperature for 7 of 9 in our first test but only 1 of 11 in a second, where it gave 0.1 to 2 times the measured one, and it was far too high for a ferromagnetic iodide."}, "notes": ["These values belong to the calculated collinear order, which may well not be the real one, and another order would have others.", "The couplings are from the energies of collinear orders, with the relaxed crystal held. 10 runs were made, in cells of up to 44 atoms. The k-meshes have 25 to 64 points.", "The Curie–Weiss temperature is much rougher than an ordering temperature, and can have the wrong sign where couplings compete.", "A coupling's neighbours are the number of such pairs that an atom of its first site has, on average.", "With the same couplings, quantum spins S would have mean-field and Curie–Weiss temperatures (S + 1)/S times as large as these classical ones.", "With a U the couplings and magnons may still be too strong. Classical spins order too low, which can hide that in the temperature.", "The values leave out spin–orbit coupling.", "The remaining notes are on the crystal's structure and ground state.", "In our tests on five chlorides and bromides, the gap in r²SCAN with a U was up to 1.5 eV too narrow. We have tested no fluoride, whose gap may be several eV too narrow.", "With spin–orbit coupling a gap in r²SCAN+U is usually too narrow, so it needn't be nearer the real one than the gap without.", "r²SCAN+U can choose the wrong magnetic order, or give one to a crystal that really has none."], "caution": "Some of these results are doubtful; see the notes after them.", "values": {"neel_temperature_K": 2.6, "mean_field_temperature_K": 28, "curie_weiss_temperature_K": -84, "model_keeps_the_order": true, "magnon_bandwidth_meV": 14, "mean_spins_with_what_they_induce_μB": {"Ni": 2.0}, "chief_couplings": [{"pair": "Ni–Ni", "distance_Å": 3.66, "neighbours": 6, "spins": "67% opposed", "J_meV": -3.51}, {"pair": "Ni–Ni", "distance_Å": 6.35, "neighbours": 12, "spins": "67% opposed", "J_meV": -0.06}, {"pair": "Ni–Ni", "distance_Å": 7.33, "neighbours": 12, "spins": "parallel", "J_meV": 0.0}]}, "structure": {"origin_choice": 2, "cell": {"a": 10.363}, "sites": [["Hg", "16c", 0, 0, 0], ["Ni", "16d", 0.5, 0.5, 0.5], ["O", "8a", 0.125, 0.125, 0.125], ["F", "48f", 0.426, 0.125, 0.125]], "relaxed_in": "r²SCAN+U (U = 2.4 eV on Ni)", "starting_structure": "a measured one from the Crystallography Open Database"}, "ground_state": {"method": "r²SCAN+U", "program": "dft", "energy_above_hull_meV_per_atom": 0, "magnetic_order": "antiferromagnetic"}, "notes_on_the_results": {"notes": ["They are fitted to E = −Σ J e·e over pairs of unit vectors, so a positive J favours parallel spins. There are 4 couplings, out to 7.3 Å, which take in those of longer bonds. The fit misses the energies by 0.01 meV per spin, where those energies span 15 meV per spin.", "All of one atom's couplings add up to: Ni +7.29 meV. In such a sum each counts as positive where it favours this order. In the model, parallel spins lie 14 meV per spin above this order, with the structure held.", "In the model this order is stable against every small turn, so no spiral, canting or other order lies lower.", "Couplings that oppose this order cancel 50% of those that favour it. The Monte Carlo's figure is sensitive to errors in that share.", "The magnons are from linear spin-wave theory without anisotropy, and a softer mode lies below the long waves, so no speed is given for them."]}, "run_times": {"this_property": ["r²SCAN+U single point, 3 runs (22 atoms, 4×4×4 k-mesh, spin-polarised): 20 to 45 s each on 4 vCPUs (AMD EPYC), summing to 1.7 min.", "r²SCAN+U single point, 7 runs (44 atoms, spin-polarised): from 12 s to 44 s (both of those: 25 k-points) on 16 vCPUs (AMD EPYC), summing to 3.4 min.", "UppASD, classical Heisenberg Monte Carlo temperature scan with the model's ground state and spin waves (4 spins and 60 couplings per cell, supercells of some thousands of spins): 16 s on 16 vCPUs (Intel Xeon).", "Together these used 65 vCPU-minutes."]}}